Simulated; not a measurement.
{"formula": "La4Ni3Ir", "space_group": "Pmm2", "property": "plasma frequency and Fermi velocity", "method": {"name": "r²SCAN", "program": "The DFT code and BoltzTraP2 26.3.1", "known_error": "In our tests on 28 metals, its plasma frequencies missed the measured ones by 13% in the median and were mostly too high, most of all in the magnets Fe and FeSn, at 1.7 and 2.6 times the measured."}, "notes": ["BoltzTraP2 interpolated the bands from 1308 irreducible k-points. The sums over the Fermi surface are at 300 K, without spin–orbit coupling. The plasma frequency is Drude's, unscreened. All electrons are taken to have one mean free path λ, which isn't calculated. Correlations that make electrons heavier are left out."], "values": {"plasma_frequency_eV": 4.11, "rms_fermi_velocity_1e5_m_per_s": 4.53, "resistivity_times_mean_free_path_1e-16_ohm_m2": 13.9, "lowest_plasma_frequency_eV": 3.0, "highest_plasma_frequency_eV": 4.66, "resistivity_times_mean_free_path_along_best_axis_1e-16_ohm_m2": 11.1, "resistivity_times_mean_free_path_along_worst_axis_1e-16_ohm_m2": 24.9}, "structure": {"cell": {"a": 3.908, "b": 4.304, "c": 10.985}, "sites": [["La", "1a", 0, 0, 0], ["La", "1b", 0, 0.5, 0.2698], ["La", "1c", 0.5, 0, 0.5031], ["La", "1d", 0.5, 0.5, 0.7726], ["Ni", "1a", 0, 0, 0.704], ["Ni", "1b", 0, 0.5, 0.567], ["Ni", "1c", 0.5, 0, 0.2206], ["Ir", "1d", 0.5, 0.5, 0.054]], "relaxed_in": "r²SCAN", "starting_structure": "a calculated one from the Alexandria database"}, "ground_state": {"method": "r²SCAN", "program": "dft", "energy_above_hull_meV_per_atom": 22, "magnetic_order": "none"}, "notes_on_the_results": {"notes": ["The plasma frequency is 4.66 eV along b, 4.46 along a and 3.00 along c, with a root mean square of 4.11. On their own k-mesh, these sums have 0.73 states per eV and atom at the Fermi level.", "The resistivity times λ is 11.1 × 10⁻¹⁶ Ω m² along b, 11.8 along a and 24.9 along c, with a harmonic mean of 13.9."]}, "run_times": {"this_property": ["r²SCAN single point with band energies (8 atoms, 240 k-points, bands at 82 k-points): 41 s on 4 vCPUs (AMD EPYC).", "r²SCAN single point with band energies, 6 runs (8 atoms, 240 k-points): from 14 s (bands at 198 k-points) to 46 s (bands at 1,308 k-points) on 16 vCPUs (AMD EPYC), summing to 3.1 min.", "BoltzTraP2, band interpolation and Boltzmann transport, 4 runs (8 atoms, 6 bands): from 5 s (82 irreducible k-points) to 14 s (1,308 irreducible k-points) on 4 vCPUs (AMD EPYC), summing to 29 s.", "Together these used 54 vCPU-minutes."]}}